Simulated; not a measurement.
{"formula": "SrPuRuO6", "space_group": "P-31c", "property": "Mössbauer parameters", "of": {"nucleus": "99Ru"}, "method": {"name": "r²SCAN", "program": "dft", "known_error": "In our tests its isomer shifts missed 11 measured ones by 0.06 mm/s on average, of a range of 1.9."}, "notes": ["The parameters are for atoms at rest. Velocities are for the γ ray of 89.4 keV. They are calculated without the U, on the structure and in the magnetic order that r²SCAN+U gave. The coupling is eQVzz, for the excited level's tabulated quadrupole moment Q of +231 mb (Stone, IAEA, INDC(NDS)-0833, 2021).", "The hyperfine field rests on the calculated magnetic order, leaves out its orbital and dipolar parts, which can be as large, and isn't given as a value. In our tests on two oxides, with parallel spins, it was 0.9 and 2.9 times the measured one.", "The isomer shift is against Ru metal, from the density at the nucleus by a straight line that is fitted to the measured shifts of 11 sites. Four of those are complex ions, which we calculated in salts of our own choice. We haven't compared this nucleus's calculated couplings with measured ones.", "Spin–orbit coupling is left out, which can move the gradients at and beside Pu. In our tests it moved some heavy elements' by next to nothing, and Bi's in Bi₂Se₃ by over half.", "The gradients are those of the magnetic state, whose order, uneven filling of the orbitals or slight distortion can give a site a gradient or an asymmetry that the structure's symmetry forbids.", "The gradient at Ru depends on how its open d shell is filled, which spin–orbit coupling, left out here, can change. In our tests on four salts of Fe with nearly degenerate d orbitals, the splittings were mostly 1.6 to 3 times too large.", "Where the asymmetry is near 1, the signs and Vzz's axis say little.", "The remaining notes are on the crystal's structure and ground state.", "r²SCAN+U can choose the wrong magnetic order, or give one to a crystal that really has none."], "caution": "The crystal's structure or ground state is in some doubt; see the notes after the results.", "structure": {"cell": {"a": 5.447, "c": 10.554}, "sites": [["Sr", "2b", 0, 0, 0], ["Pu", "2c", "1/3", "2/3", 0.25], ["Ru", "2d", "2/3", "1/3", 0.25], ["O", "12i", 0.0248, 0.3801, 0.6468]], "relaxed_in": "r²SCAN+U (U = 1 eV on Pu)", "starting_structure": "a calculated one from the Alexandria database"}, "values": {"sites": {"Ru": {"isomer_shift_mm_per_s": 0.0, "quadrupole_coupling_mm_per_s": 0.06, "Vzz_1e21_V_per_m2": 0.81, "asymmetry": 0.87, "Vzz_axis": "towards a neighbouring O", "contact_hyperfine_field_T": null}}}, "ground_state": {"method": "r²SCAN+U", "program": "dft", "energy_above_hull_meV_per_atom": 72, "magnetic_order": "antiferromagnetic"}, "notes_on_the_results": {"notes": ["At Ru the calculation gives a contact hyperfine field of size 45.7 T.", "By Löwdin's projections, Ru's d orbitals hold 5.96 electrons, and dxy + dx²−y² − (dxz + dyz)/2 − dz² is 0.00, with z along the axis of Vzz. These counts move charge from anions to cations, so they compare only between sites with like neighbours, and to about 0.03 electron. A positive imbalance makes Vzz more positive, but uneven p orbitals, which aren't counted, often outweigh it.", "The remaining notes are on the crystal's structure and ground state.", "The ground state's moments on plutonium are the spins alone, without the orbital moments that spin–orbit coupling brings. The real moments on plutonium, and their order, may be quite different, or they may vanish.", "In its magnetic order, a distortion strains the crystal by up to 0.2% and shifts atoms by up to 0.02 Å, which is averaged out in the structure that is given.", "The electrons with a U may settle in several states, and this is the lowest that a search found in this cell.", "The crystal has moments on Ru, which has no U, and in our tests on such compounds the gap in r²SCAN+U was typically a third of HSE06's.", "The ground state leaves out spin–orbit coupling, which is strong on Ru, and can change or remove the moments, and with them the order and any gap.", "A further run with spin–orbit coupling ended with markedly other moments than the ground state's, which may or may not be the coupling's doing."]}, "run_times": {"this_property": ["r²SCAN single point, 3 runs (36 atoms, spin-polarised): from 36 s (20 k-points) to 2.6 min (72 k-points) on 16 vCPUs (Intel Xeon), summing to 5.1 min.", "r²SCAN single point with electric field gradients (36 atoms, 72 k-points, spin-polarised): 2.0 min on 16 vCPUs (Intel Xeon).", "Together these used 1.9 vCPU-hours."]}}